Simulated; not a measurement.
{"material": "amorphous Hf₇₇Si₉Zr₉Ta₅ oxide", "nominal_atomic_percent": {"Hf": 25.45, "O": 66.94, "Si": 2.98, "Ta": 1.65, "Zr": 2.98}, "how_its_cells_were_made": "The learned potential PET-MAD-S 1.6 cooled 6 melts of about 101 atoms (starting temperature 4200 to 4500 K) at 92 to 99 K/ps, with its pressure corrected to DFT's, to 45% of their starting temperature, and then to 300 K in a few ps. VASP, in r²SCAN+rVV10 without spin, then relaxed each glass's atoms and volume at 0 K. Springs kept the hot anions from pairing. So fast a quench leaves more disorder than a real glass has, and the composition may really crystallise or unmix.", "cell": "Number 4 of 6. One cell's values scatter about the glass's.", "atoms_in_the_cell": {"Hf": 26, "O": 69, "Si": 3, "Ta": 2, "Zr": 3}, "structure": {"method": "A learned potential's quench, last relaxed in r²SCAN+rVV10 by our DFT code.", "cubic_cell_side_angstrom": 10.689, "positions_angstrom": {"Hf": [[7.66, 3.33, 8.04], [8.62, 1.33, 10.16], [9.77, 8.77, 9.32], [5.14, 5.04, 7.43], [7.79, 9.38, 4.4], [5.52, 1.42, 2.88], [2.05, 5.63, 5.96], [8.94, 1.48, 2.96], [0.03, 3.73, 0.2], [1.38, 0.44, 10.44], [7.05, 4.21, 4.0], [4.23, 2.32, 5.94], [6.79, 7.2, 9.21], [6.83, 10.47, 7.41], [2.1, 3.45, 8.39], [0.53, 8.52, 5.49], [10.17, 0.39, 6.96], [1.68, 0.52, 3.65], [2.56, 7.1, 2.82], [7.28, 4.24, 0.62], [7.33, 7.38, 1.73], [10.34, 5.57, 2.95], [3.73, 0.1, 8.26], [2.78, 7.65, 8.48], [10.34, 8.68, 1.92], [5.18, 7.89, 5.86]], "O": [[5.22, 4.51, 0.42], [4.76, 6.5, 9.07], [5.58, 10.61, 9.25], [8.77, 3.39, 9.9], [10.35, 9.13, 7.35], [1.74, 0.75, 1.66], [4.11, 3.79, 9.01], [3.07, 5.37, 4.12], [6.4, 5.15, 5.6], [2.83, 2.14, 4.33], [4.09, 2.68, 1.91], [8.66, 2.92, 4.46], [9.02, 7.32, 2.78], [9.26, 4.69, 1.43], [4.28, 8.89, 7.53], [1.03, 3.84, 6.73], [8.48, 10.62, 6.02], [7.84, 1.28, 8.24], [0.94, 10.57, 5.64], [0.01, 4.82, 9.16], [8.61, 4.61, 6.87], [10.04, 0.2, 9.14], [6.77, 4.95, 8.77], [0.05, 1.55, 3.76], [3.51, 4.04, 6.5], [7.17, 0.6, 3.64], [1.91, 7.7, 6.61], [2.78, 7.12, 10.44], [5.46, 2.85, 4.34], [3.98, 6.43, 6.43], [0.57, 7.39, 9.01], [7.34, 6.2, 0.13], [4.22, 10.63, 3.52], [9.69, 2.36, 6.88], [1.17, 9.17, 3.43], [3.28, 5.54, 1.71], [2.16, 4.12, 10.47], [2.2, 9.7, 9.02], [8.92, 5.33, 4.5], [6.47, 7.02, 7.21], [7.16, 2.79, 2.22], [6.19, 8.91, 2.74], [3.25, 1.23, 9.93], [9.77, 1.85, 1.07], [6.1, 8.51, 0.11], [5.27, 0.47, 1.03], [10.58, 6.05, 6.67], [7.69, 9.05, 8.58], [6.92, 7.49, 4.7], [9.24, 8.16, 5.28], [4.03, 8.09, 4.18], [0.76, 6.93, 1.86], [3.61, 8.56, 1.84], [2.38, 5.59, 8.22], [6.63, 2.45, 10.25], [8.89, 6.83, 8.44], [2.73, 1.67, 7.38], [0.94, 4.11, 2.0], [1.05, 6.81, 4.38], [0.35, 9.44, 0.23], [5.92, 3.1, 7.09], [0.61, 4.35, 4.39], [6.22, 9.63, 5.68], [6.84, 5.5, 2.48], [8.86, 8.2, 0.45], [5.06, 0.72, 6.84], [9.24, 10.07, 2.97], [0.77, 2.24, 9.61], [7.65, 10.62, 0.38]], "Si": [[4.57, 9.12, 2.99], [10.42, 6.16, 8.33], [6.12, 10.15, 0.06]], "Ta": [[10.01, 3.86, 5.74], [3.57, 5.44, 10.46]], "Zr": [[4.68, 2.5, 10.64], [8.18, 6.55, 6.05], [2.67, 3.8, 2.97]]}}, "density": {"method": "The volume that VASP's r²SCAN+rVV10 gave after the learned potential's quench.", "known_error": "It was 4% from the measured density (root mean square) in 45 oxide glasses and dense films.", "g_per_cm3": 8.79}, "thermal_conductivity": {"method": "Calculated by the harmonic theory of Allen and Feldman, in r²SCAN+rVV10 without spin, by our plane-wave PAW DFT code. That relaxed the cell's atoms again at its volume, to 0.003 eV/Å, and found its force constants by perturbation theory, at 500 eV and Γ. They were interpolated to 4×4×4 wavevectors, with the long-ranged forces of the Born charges. A mode's diffusivity sums its couplings to the others by the heat flux, and we gave that sum's delta function a Gaussian's standard deviation of 1.1 meV, which is four spacings of the lower half of the modes. The modes have Bose–Einstein statistics, and the structure is frozen at every temperature. Anharmonicity, the long free paths of sound waves, any electrons' heat and a film's interfaces are left out.", "known_error": "It usually reads low, and it failed its check on films. For about 55 bulk oxide glasses at room temperature, it gave a median 0.8 of the measured value, and 0.65 to 1.1 for eight in ten. About a quarter of those were measured as diffusivities, which we multiplied by our own heat capacities. For 19 oxide and nitride films the median was 0.8 too, but that range was 0.5 to 1.6, and it predicted the changes between one laboratory's films no better than assuming none. In–Zn and In–Ga–Zn oxides read 0.45 to 0.75, and no oxide of Hf or Zr could be checked. Other temperatures are nearly unchecked, and the cold values can be much lower still, as Si₃N₄'s was at 100 K.", "at_300_k_w_per_m_k": 0.865, "along_x_y_and_z_at_300_k_w_per_m_k": [0.823, 0.926, 0.847], "by_temperature_w_per_m_k": {"100 K": 0.415, "150 K": 0.58, "200 K": 0.706, "250 K": 0.799, "300 K": 0.865, "400 K": 0.949, "500 K": 0.996, "600 K": 1.02}}, "dielectric_response": {"method": "Perturbation theory in r²SCAN+rVV10 by our DFT code, on a shifted 2×2×2 mesh, with the ions' part from the harmonic modes at Γ. One soft mode can dominate that part in a cell.", "known_error": "These weren't themselves checked against measurements. In 356 oxide cells both constants were a median 2% above those of a method in VASP, whose static constant erred by about 25% against measured oxides. That one was 1.6 to 1.8 times too high for five of nine films with much La or Zr, and only 0.4 to 0.6 of the four highest measured constants, those of Nb₂O₅, SrTa₂O₆, LaLuO₃ and a bismuth borate.", "electronic_dielectric_constant": 4.4, "static_dielectric_constant": 19.7, "mean_born_charges_e": {"Hf": 5.04, "O": -2.44, "Si": 3.58, "Ta": 5.79, "Zr": 4.94}}, "run_times": ["r²SCAN+rVV10 relaxation, perturbation theory with a field and Allen–Feldman sums in our DFT code (103 atoms): 794 s on 16 vCPUs (AMD EPYC)."]}